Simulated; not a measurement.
{"formula": "CsEuHgTe3", "space_group": "Cmcm", "property": "electric field gradients and quadrupole couplings", "method": {"name": "r²SCAN+rVV10", "program": "dft", "known_error": "These runs use the DFT code's usual PAW data, as the ground state did."}, "notes": ["The gradients are for atoms at rest. Vzz is the tensor's principal value of largest size. A coupling is the size of eQVzz/h, for the isotope's tabulated quadrupole moment Q (Stone, IAEA, INDC(NDS)-0833, 2021). A site's number counts its element's sites in the structure's order.", "Spin–orbit coupling is left out, which can move the gradients at and beside Eu, Hg and Te. In our tests it moved some heavy elements' by next to nothing, and Bi's in Bi₂Se₃ by over half.", "We haven't compared a gradient at Eu with measurement, so the known error doesn't cover it.", "We haven't compared a gradient at Hg with measurement, so the known error doesn't cover it.", "The gradients are those of the magnetic state, whose order, uneven filling of the orbitals or slight distortion can give a site a gradient or an asymmetry that the structure's symmetry forbids. Where it makes a site's atoms differ, the largest is given. An NQR line leaves out the hyperfine field of that order, which would split it.", "The remaining notes are on the crystal's structure and ground state.", "r²SCAN puts Eu's filled 4f levels too high, which narrows the gap of a compound of divalent Eu or closes it, and its volume can be 5% too small."], "caution": "Some of these results are doubtful; see the notes after them.", "values": {"sites": {"Cs": {"Vzz_1e21_V_per_m2": 2.78, "asymmetry": 0.13, "isotope": "133Cs", "quadrupole_coupling_size_MHz": 0.23, "highest_NQR_line_MHz": 0.049}, "Eu": {"Vzz_1e21_V_per_m2": -2.08, "asymmetry": 0.86, "isotope": "151Eu", "quadrupole_coupling_size_MHz": 45.4, "highest_NQR_line_MHz": 12.3}, "Hg": {"Vzz_1e21_V_per_m2": -14.0, "asymmetry": 0.49, "Vzz_axis": "along c", "isotope": "201Hg", "quadrupole_coupling_size_MHz": 131, "highest_NQR_line_MHz": 68.2}, "Te1": {"Vzz_1e21_V_per_m2": -25.2, "asymmetry": 0.84}, "Te2": {"Vzz_1e21_V_per_m2": 32.0, "asymmetry": 0.12}}}, "structure": {"cell": {"a": 4.543, "b": 16.658, "c": 11.971}, "sites": [["Cs", "4c", 0, 0.2527, 0.25], ["Eu", "4a", 0, 0, 0], ["Hg", "4c", 0, 0.5461, 0.25], ["Te", "4c", 0, 0.9362, 0.25], ["Te", "8f", 0, 0.37, 0.5477]], "relaxed_in": "r²SCAN+rVV10", "starting_structure": "a calculated one, made by putting other elements into a structure from the Materials Project or the Crystallography Open Database and relaxing it with the learned potential PET-OMat"}, "ground_state": {"method": "r²SCAN+rVV10", "program": "dft", "energy_above_hull_meV_per_atom": 15, "magnetic_order": "antiferromagnetic", "kind_of_order_is_decided_in_this_method": false}, "notes_on_the_results": {"notes": ["At Cs, Eu, Te1 and Te2, a coarser mesh of k-points may change the gradient by up to a quarter, or by 0.04 × 10²¹ V/m² where it is small.", "Where the asymmetry is near 1, Vzz's sign and axis say little.", "The remaining notes are on the crystal's structure and ground state.", "The magnetic order is undecided, since the lowest states are too close to rank with confidence.", "r²SCAN+rVV10 can choose the wrong magnetic order in a metal."]}, "run_times": {"this_property": ["r²SCAN+rVV10 single point with electric field gradients (24 atoms, 216 k-points, spin-polarised): 3.3 min on 16 vCPUs (Intel Xeon).", "r²SCAN+rVV10 single point with electric field gradients on a coarser k-mesh as a check (24 atoms, 96 k-points, spin-polarised): 3.1 min on 16 vCPUs (Intel Xeon).", "Together these used 1.7 vCPU-hours."]}}